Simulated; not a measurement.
{"formula": "CaPtAuAl2", "space_group": "P4/nmm", "property": "electric field gradients and quadrupole couplings", "method": {"name": "r²SCAN", "program": "dft", "known_error": "These runs use's own PAW data, which differ from the ground state's."}, "notes": ["The gradients are for atoms at rest. Vzz is the tensor's principal value of largest size. A coupling is the size of eQVzz/h, for the isotope's tabulated quadrupole moment Q (Stone, IAEA, INDC(NDS)-0833, 2021). A site's number counts its element's sites in the structure's order.", "Spin–orbit coupling is left out, which can move the gradients at and beside Pt and Au. In our tests it moved some heavy elements' by next to nothing, and Bi's in Bi₂Se₃ by over half.", "At Ca, Pt, Al1 and Al2, a coarser mesh of k-points may change the gradient by up to a quarter, or by 0.04 × 10²¹ V/m² where it is small.", "We haven't compared a gradient at Pt with measurement, so the known error doesn't cover it."], "structure": {"origin_choice": 2, "cell": {"a": 4.362, "c": 10.232}, "sites": [["Ca", "2c", 0.25, 0.25, 0.2517], ["Pt", "2c", 0.25, 0.25, 0.6259], ["Au", "2a", 0.75, 0.25, 0], ["Al", "2b", 0.75, 0.25, 0.5], ["Al", "2c", 0.25, 0.25, 0.8647]], "relaxed_in": "r²SCAN", "starting_structure": "a calculated one from the Open Quantum Materials Database"}, "values": {"sites": {"Ca": {"Vzz_1e21_V_per_m2": 1.26, "asymmetry": 0.0, "isotope": "43Ca", "quadrupole_coupling_size_MHz": 1.24, "highest_NQR_line_MHz": 0.266}, "Pt": {"Vzz_1e21_V_per_m2": -1.62, "asymmetry": 0.0}, "Au": {"Vzz_1e21_V_per_m2": 5.59, "asymmetry": 0.0, "Vzz_axis": "along c", "isotope": "197Au", "quadrupole_coupling_size_MHz": 73.9, "highest_NQR_line_MHz": 37.0}, "Al1": {"Vzz_1e21_V_per_m2": 0.32, "asymmetry": 0.0, "isotope": "27Al", "quadrupole_coupling_size_MHz": 1.14, "highest_NQR_line_MHz": 0.342}, "Al2": {"Vzz_1e21_V_per_m2": -1.32, "asymmetry": 0.0, "isotope": "27Al", "quadrupole_coupling_size_MHz": 4.67, "highest_NQR_line_MHz": 1.4}}}, "ground_state": {"method": "r²SCAN", "program": "dft", "energy_above_hull_meV_per_atom": 38, "magnetic_order": "none"}, "notes_on_the_results": {"notes": ["By Löwdin's projections in the DFT code, Au's d orbitals hold 9.62 electrons, and dxy + dx²−y² − (dxz + dyz)/2 − dz² is 0.00, with z along the axis of Vzz. These counts move charge from anions to cations, so they compare only between sites with like neighbours, and to about 0.03 electron. A positive imbalance makes Vzz more positive, but uneven p orbitals, which aren't counted, often outweigh it.", "The gradient at Pt is what is left of large parts that cancel.", "The gradient at Au is less sure than the known error says. Those of linear gold(I) were 11 to 38% too small, and those of square-planar gold(III) up to 1.9 mm/s off, most of all where the measured one is near zero."]}, "run_times": {"this_property": ["r²SCAN single point with electric field gradients (10 atoms, 2,028 k-points): 2.8 min on 4 vCPUs (Intel Xeon).", "r²SCAN single point with electric field gradients on a coarser k-mesh as a check (10 atoms, 968 k-points): 42 s on 4 vCPUs (Intel Xeon).", "r²SCAN single point (10 atoms, 432 k-points): 23 s on 4 vCPUs (AMD EPYC).", "Together these used 16 vCPU-minutes."]}}